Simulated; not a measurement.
{"formula": "SrFeRuGe2", "space_group": "I-4m2", "property": "orbital make-up of the electronic states", "method": {"name": "r²SCAN, with Löwdin's projections of the states", "program": "our DFT code", "known_error": "In our tests on 61 crystals, our DFT code and VASP agreed within 0.05 eV on a centre and 1 point on a share nine times in ten, but another choice of orbitals often changes a share by 10 to 60% of itself, and typically moves a centre by 0.1 eV, or by 0.3 for an early metal's d and 0.7 for a metal's p."}, "notes": ["Our DFT code projects the states on free atoms' orbitals, made orthogonal by Löwdin's method, and our own script averages over energy, so counts and shares are approximate.", "A shell's centre is the mean energy of the middle 80% of its filled states, over all its element's atoms, and its marks are the means around their 10% and 90% points. Its count includes its share of the bonds, so a formally empty shell has one too.", "Energies are from the Fermi level, and states are counted down to −12 eV, or −17 for Ge 4s and Ge 4p. A shell may have gaps between its marks, so its centre is a mean and needn't be a level. Weight in a distant band can pull a mark far out, and the centre too.", "Densities of states are of both spins, and are converged to about 5%, except beside narrow peaks and in dips. Those at the Fermi level are averaged over about 0.1 eV, so beside a steep edge they take in its tail.", "The rest of the states lies in shells that aren't named, such as most elements' outer s, or in no orbital, as between the atoms. Most metals' empty p shells aren't projected on, so their neighbours' counts and shares take in part of that weight.", "The empty d shell of Sr is projected on for the shares, and not for the counts.", "The d shell of Sr is wide enough to take in part of the neighbours' states, so its weight at the Fermi level can be too high.", "The remaining notes are on the crystal's structure and ground state.", "r²SCAN puts the magnetic metals Cr, Fe and Co too low in energy beside many of their compounds, so one that has been made can seem unstable, most of all where that element is among its competing phases.", "A non-collinear magnetic order, of which none was calculated, may be lower.", "r²SCAN can give a metal moments that are too large, or that the real one lacks, and can choose the wrong order."], "caution": "The crystal's structure or ground state is in some doubt; see the notes after the results.", "values": {"filled_shells": {"Fe 3d": {"electrons_per_atom": 6.7, "centre_eV": -2.95, "lower_mark_eV": -4.5, "upper_mark_eV": -1.0}, "Ru 4d": {"electrons_per_atom": 7.5, "centre_eV": -2.51, "lower_mark_eV": -4.7, "upper_mark_eV": -0.8}, "Ge 4s": {"electrons_per_atom": 1.5, "centre_eV": -9.06, "lower_mark_eV": -10.2, "upper_mark_eV": -4.7}, "Ge 4p": {"electrons_per_atom": 3.2, "centre_eV": -3.15, "lower_mark_eV": -5.1, "upper_mark_eV": -1.1}}, "states_at_the_fermi_level_per_eV_per_atom": 0.38, "mean_states_per_eV_per_atom_in_ranges_from_the_fermi_level": {"−1.5 to 0 eV": 0.62, "−0.3 to 0 eV": 0.33, "0 to 0.3 eV": 0.46, "0 to 1.5 eV": 0.71}, "shares_at_the_fermi_level_percent": {"Fe 3d": 35, "Ru 4d": 30, "Ge 4p": 17, "Sr 4d": 10, "Ge 4s": 2, "the rest": 6}, "states_at_the_fermi_level_per_eV_per_atom_of_its_element": {"Sr 4d": 0.18, "Fe 3d": 0.67, "Ru 4d": 0.58, "Ge 4s": 0.022, "Ge 4p": 0.16}}, "structure": {"cell": {"a": 4.061, "c": 11.367}, "sites": [["Sr", "2a", 0, 0, 0], ["Fe", "2c", 0, 0.5, 0.25], ["Ru", "2d", 0, 0.5, 0.75], ["Ge", "4e", 0, 0, 0.3712]], "relaxed_in": "r²SCAN", "starting_structure": "a calculated one from the Alexandria database"}, "ground_state": {"method": "r²SCAN", "program": "our DFT code", "energy_above_hull_meV_per_atom": 53, "magnetic_order": "ferromagnetic", "kind_of_order_is_decided_in_this_method": false}, "notes_on_the_results": {"notes": ["Within 1.5 eV of the Fermi level the density of states, per eV and atom and averaged over about 0.1 eV, is highest (1.24) at the lower end of that range. Within 1.5 eV of the Fermi level it is lowest (0.29) at −0.25 eV.", "The remaining notes are on the crystal's structure and ground state.", "The magnetic order is undecided, since the lowest states are too close to rank with confidence."]}, "run_times": {"this_property": ["Our DFT code, r²SCAN single point with density of states, 2 runs (5 atoms, 9×9×9 k-mesh, 17×17×17 k-mesh for the density of states, spin-polarised): 39 to 42 s each on 16 vCPUs (AMD EPYC).", "Of these, the runs added for the analysis of the shells (methods run: r²SCAN) used 11 vCPU-minutes.", "Of these, the runs added for the analysis of the Fermi level (methods run: r²SCAN) used 10 vCPU-minutes.", "A calculation may also rest on runs that weren't added for it."]}}